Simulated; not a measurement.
{"formula": "Cu3Sn", "space_group": "Pm-3m", "property": "electric field gradients and quadrupole couplings", "method": {"name": "r²SCAN", "program": "dft", "known_error": "In our tests on 74 crystals, 83 quadrupole couplings of various elements lay typically 10% from the measured ones, and within 25% four times in five, though small ones can be far off."}, "notes": ["The gradients are for atoms at rest. Vzz is the tensor's principal value of largest size. A coupling is the size of eQVzz/h, for the isotope's tabulated quadrupole moment Q (Stone, IAEA, INDC(NDS)-0833, 2021).", "Spin–orbit coupling is left out, which can move the gradients at and beside Sn. In our tests it moved some heavy elements' by next to nothing, and Bi's in Bi₂Se₃ by over half.", "The remaining notes are on the crystal's structure and ground state.", "r²SCAN puts grey tin, the reference for Sn, about 0.1 eV per atom too far below white tin, the metal (against the real difference in Mehl et al., arXiv:2010.07168). So a metal's formation energy can be about 0.1 eV too high for each Sn atom, as our fit to measured intermetallics also finds, with a wide scatter. That changes its energy above the hull only where elemental Sn is a competing phase."], "caution": "The crystal's structure or ground state is in some doubt; see the notes after the results.", "structure": {"cell": {"a": 3.829}, "sites": [["Cu", "3c", 0, 0.5, 0.5], ["Sn", "1a", 0, 0, 0]], "relaxed_in": "r²SCAN", "starting_structure": "a calculated one from the Alexandria database"}, "values": {"sites": {"Cu": {"Vzz_1e21_V_per_m2": -2.46, "asymmetry": 0.0, "Vzz_axis": "along ⟨100⟩", "isotope": "63Cu", "quadrupole_coupling_size_MHz": 13.1, "highest_NQR_line_MHz": 6.54}, "Sn": {"Vzz_1e21_V_per_m2": 0.0}}}, "ground_state": {"method": "r²SCAN", "program": "dft", "energy_above_hull_meV_per_atom": 74, "magnetic_order": "none"}, "notes_on_the_results": {"notes": ["Among the atoms of Cu, Vzz lies along 3 different directions.", "By Löwdin's projections, Cu's d orbitals hold 9.77 electrons, and dxy + dx²−y² − (dxz + dyz)/2 − dz² is −0.04, with z along the axis of Vzz. These counts move charge from anions to cations, so they compare only between sites with like neighbours, and to about 0.03 electron. A positive imbalance makes Vzz more positive, but uneven p orbitals, which aren't counted, often outweigh it.", "The remaining notes are on the crystal's structure and ground state.", "Another structure of this formula, one from the Materials Project in space group P6_3/mmc, lies 47 meV per atom below the crystal."]}, "run_times": {"this_property": ["r²SCAN single point with electric field gradients, 2 runs (4 atoms): 13 s (6,750 k-points) and 28 s (19,652 k-points) on 4 vCPUs (AMD EPYC).", "r²SCAN single point (4 atoms, 3,456 k-points): 10 s on 4 vCPUs (AMD EPYC).", "Together these used 3.4 vCPU-minutes."]}}